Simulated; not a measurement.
{"step": "SiH2F* → SiHF* + H*", "face": "Ru(0001)", "about": "Part of a network of reactions for the thermal atomic layer deposition of Ru on itself. The slab was cut from the crystal at rev-vdW-DF2's lattice (a = 2.711, c = 4.276 Å), and is 6.4 Å thick, with its lowest 50% of atoms held. In rev-vdW-DF2's tests of this slab with Cl, CO and an adatom, a finer k-mesh than the energies' moved an energy of adsorption by up to 0.01 eV (0.5%), a wider cell (where the site was the same) by 0.01 eV (0.6%), and more held layers by 0.07 eV (3.3%), where the percentages are of those energies' mean size.", "method": "Plane-wave PAW DFT in our DFT code. rev-vdW-DF2 made the structures and vibrations, from starts that learned potentials proposed, and r²SCAN+rVV10, optB88-vdW and RPBE are single points on those structures. optB88-vdW is close kin to rev-vdW-DF2, so their agreement shows little, and RPBE has no dispersion, so it binds large fragments too weakly. A star marks what is adsorbed. Each fragment is alone in its cell on a clean face, where a film that grows is crowded and rough. Energies are electronic, with no zero-point energy unless they say so. The slab is Ru64, with its lowest 32 atoms held, in a cell of 1.02 nm² by 22.5 Å, with a dipole correction. Its k-mesh is 2×2 shifted for structures and 3×3 shifted for energies, which are extrapolated from a Gaussian smearing of 0.2 eV. Each energy had a search for lower electronic states. rev-vdW-DF2's also tested for a magnet, and the other methods have spin only where it found one. Wavenumbers are with the slab held still, so by the reduced mass the stretch of a bond to one of its atoms is too low, by up to about half where that atom is much the lighter. Reactants and products are each at their lowest found, and apart, from runs that aren't among those timed here. Atoms count as bonded within 1.22 times the sum of their covalent radii plus 0.1 Å, and hollows of different stacking aren't told apart.", "search": "The learned potential PET-MAD began 18 scans and 40 guesses with the bonds half made, and refined the lowest, which it also tried at 24 other places. Another learned potential climbed from 32 copies of the lowest tops. DFT tried 2 of the lowest paths, and a lower one may exist. Moves between sites and conformers are taken to be faster than the step. One calculator jumped between all these structures, which is the likely cause of any warning on its trajectory's energy.", "known_errors": ["Against 15 barriers of small molecules on Ru, Rh, Ir and NiAl, derived from measurements (three are those of functionals that match molecular beams, one of them RPBE), the mean absolute error was 0.41 eV (46% of the mean size) in rev-vdW-DF2, 0.50 (55%) in r²SCAN+rVV10, 0.35 (39%) in optB88-vdW and 0.16 (18%) in RPBE. On average rev-vdW-DF2 put the 7 from the gas 0.56 eV (77%) too low, the 5 splittings on the surface 0.29 eV (31%) too low and the 3 recombinations 0.28 eV (22%) too high. In rev-vdW-DF2, 29 differences between them of over 0.2 eV (0.87 on average) were 58% off, and 86% had the right sign. So rev-vdW-DF2 missed our pass mark (0.2 eV and 25%, with differences under 50% off and 85% right in sign). RPBE met it. Trends between faces are barely tested. No measured case had a halogen, a precursor or a large ligand, or was on Mo or a silicide.", "A random 162 steps were searched again on PET-MAD alone, about three times as hard and from another seed. In rev-vdW-DF2 its top was over 0.1 eV lower (about 14% of a typical barrier) in 24, and that much higher in 11. Only 10 of the lower ones were converged saddles that lead to the products, and those were at most 0.5 eV lower.", "As a test of the program alone, VASP made r²SCAN+rVV10 single points on the same structures for 1099 steps of smaller fragments without spin. Its barriers differed from our DFT code's by a mean 0.004 eV (0.6% of their mean size), and by at most 0.03."], "outcome": "The top is a saddle that was converged on DFT's forces, with a negative curvature along its mode. DFT relaxations from its two sides gave the structures before and after it. Those could stop at 0.05 eV/Å, so either may be a shelf and no true minimum.", "top_above_the_reactants_eV": {"rev-vdW-DF2": 0.01, "r²SCAN+rVV10": 0.02, "optB88-vdW": 0.01, "RPBE": 0.02, "range": "0.01 eV, of values near zero (0.01 eV without RPBE)"}, "reaction_energy_eV": {"rev-vdW-DF2": -0.19, "r²SCAN+rVV10": -0.16, "optB88-vdW": -0.17, "RPBE": -0.16, "range": "0.03 eV, 18% of their mean size (0.03 eV without RPBE)", "signs": "agree"}, "rates": {"about": "By transition-state theory, at kT/h over the highest in free energy of the top and the two sides, with no tunnelling, diffusion or count of equivalent paths. Where two fragments meet, a constant is per site, and is to be multiplied by both coverages. The adsorbate's atoms vibrate harmonically on a rigid slab, with imaginary modes and those under 50 cm⁻¹ raised to that, which understates the entropy of what is loosely bound.", "°C": [200, 300, 400], "forward": "In every method its free energy only falls, so it's at the theory's ceiling of kT/h, about 1e13 per s.", "backward": {"rev-vdW-DF2_zero_point_change_to_the_top_eV": -0.03, "rev-vdW-DF2_prefactor_over_the_top_at_300_°C_per_s": "1.0e+13", "log10_rate_constant_per_s": {"rev-vdW-DF2": [10.9, 11.3, 11.7], "r²SCAN+rVV10": [11.2, 11.6, 11.9], "optB88-vdW": [11.1, 11.5, 11.8], "RPBE": [11.2, 11.6, 11.9], "range": [0.3, 0.3, 0.2], "range_without_RPBE": [0.3, 0.3, 0.2]}}}, "in_rev-vdW-DF2": {"apart": {"SiH2F*": "Si to 3 Ru; H to 1 Ru (×2)", "SiHF*": "Si to 3 Ru; H to 1 Ru", "H*": "H to 3 Ru"}, "along_the_path": {"before": {"eV_against_the_top_on_the_structures_mesh": -0.01, "parting_Si2–H4_Å": 1.88, "bonded": "Si to 3 Ru; H to 1 Ru (×2)"}, "top": {"eV_against_the_top_on_the_structures_mesh": 0.0, "parting_Si2–H4_Å": 2.19, "bonded": "Si to 3 Ru; H to 1 Ru (×2)"}, "after": {"eV_against_the_top_on_the_structures_mesh": -0.16, "parting_Si2–H4_Å": 3.2, "bonded": "Si to 3 Ru; H to 1 Ru; H to 3 Ru"}}, "at_the_top": {"bonds_to_the_slab_Å": {"Si2–Ru(s)": [2.33, 2.36, 2.38], "H3–Ru(s)": [1.68], "H4–Ru(s)": [1.66]}, "own_bonds_Å": {"F1–Si2": 1.6, "Si2–H3": 1.89}, "bader_charge_e": 0.2, "bader_charges_e": {"F1": -0.85, "Si2": 1.5, "H3": -0.28, "H4": -0.17}, "work_function_eV": {"clean": 5.3, "with_it": 5.39}, "d_band_centre_of_the_bonded_atoms_when_clean_eV": -1.46, "largest_move_of_a_slab_atom_Å": 0.11, "wavenumbers_cm-1": "283i 102 118 235 248 264 293 369 573 885 1745 1806", "structure_Å": "F1 0.00 0.00 3.37; Si2 0.05 -0.04 1.78; H3 1.59 1.05 1.75; H4 -1.63 1.36 1.64; Ru(s) 0.06 -1.58 0.03; Ru(s) -1.33 0.85 0.09; Ru(s) 1.47 0.85 0.08"}}, "doubts": ["Some of these results are doubtful; see the notes after them."], "notes_on_the_results": {"doubts": ["SiHF* is 0.67 eV higher in rev-vdW-DF2 in the lowest pose found with no bond past the usual limit."]}, "run_times": ["a search for a fragment's poses with the learned potential PET-MAD (68 atoms): 159 s on 16 vCPUs (AMD EPYC).", "a search for a step's saddles with the learned potential PET-MAD (68 atoms): 325 s on 16 vCPUs (AMD EPYC).", "rev-vdW-DF2 search for a saddle and its ends in our DFT code, with the learned potential PET-MAD choosing the steps (68 atoms): 528 s on 16 vCPUs (AMD EPYC).", "rev-vdW-DF2 relaxation of a slab in our DFT code (64 atoms): 29 s on 16 vCPUs (AMD EPYC).", "rev-vdW-DF2 single point on a slab in our DFT code, with a search for lower electronic states, 3 runs (64 to 68 atoms): 16 to 310 s each on 16 vCPUs (AMD EPYC).", "r²SCAN+rVV10 single point on a slab in our DFT code, with a search for lower electronic states, 2 runs (64 to 68 atoms): 130 to 300 s each on 16 vCPUs (AMD EPYC, Intel Xeon).", "optB88-vdW single point on a slab in our DFT code, with a search for lower electronic states, 2 runs (64 to 68 atoms): 32 to 52 s each on 16 vCPUs (AMD EPYC).", "RPBE single point on a slab in our DFT code, with a search for lower electronic states, 2 runs (64 to 68 atoms): 24 to 32 s each on 16 vCPUs (AMD EPYC).", "searches for saddles and their ends with a learned potential, and not DFT (68 atoms): 5 s on one shared H100.", "rev-vdW-DF2 force constants of an adsorbate by finite differences in our DFT code (68 atoms): 309 s on 16 vCPUs (AMD EPYC)."]}